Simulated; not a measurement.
{"formula": "SrLa4Cr5O15", "space_group": "C2/m", "property": "magnetic ground state among collinear orders", "method": {"name": "r²SCAN+U (U = 1 eV on Cr)", "program": "dft", "known_error": "On oxides and halides with a U in our tests, it told rightly whether a magnet has a net moment or is an antiferromagnet in 158 of 184, missed measured ordered moments by 0.3 μB on average, and gave an order to 10 of 11 that really have none. Its competing phases and elements may have used any of our builds. Put on one zero, their energies agreed within 0.13 meV per atom in nine of ten, but about one magnetic run in fifty ended in another state."}, "notes": ["The moments are spins alone, and a site's is that within a sphere whose radius is about 0.4 of its atom's shortest bond.", "A label such as Cr2 counts that element's sites, in the structure's order."], "caution": "Some of these results are doubtful; see the notes after them.", "values": {"magnetic_order": "antiferromagnetic", "kind_of_order_is_decided_in_this_method": true, "net_moment_μB_per_formula_unit": 0.0, "site_moments_μB": {"Cr2": [2.2, -2.2], "Cr3": [2.2, -2.2], "Cr1": [2.2, -2.2]}, "list_of_orders": [{"order": "the ground state's order (spins opposed in all of the Cr3–Cr3 pairs at 3.86 Å, all of the Cr1–Cr3 pairs at 3.87 Å and all of the Cr2–Cr3 pairs at 3.87 Å)", "energy_meV_per_magnetic_atom": -64}, {"order": "spins opposed in none of the Cr3–Cr3 pairs at 3.86 Å, all of the Cr1–Cr3 pairs at 3.87 Å and 2/3 of the Cr2–Cr3 pairs at 3.87 Å", "energy_meV_per_magnetic_atom": -61}, {"order": "spins opposed in all of the Cr3–Cr3 pairs at 3.86 Å, half of the Cr1–Cr3 pairs at 3.87 Å and 2/3 of the Cr2–Cr3 pairs at 3.87 Å", "energy_meV_per_magnetic_atom": -60}, {"order": "parallel spins", "energy_meV_per_magnetic_atom": 0}]}, "structure": {"cell": {"a": 16.357, "b": 5.476, "c": 6.694, "beta": 105.58}, "sites": [["Sr", "2a", 0, 0, 0], ["La", "4i", 0.1995, 0, 0.7998], ["La", "4i", 0.4015, 0, 0.6015], ["Cr", "2c", 0, 0, 0.5], ["Cr", "4i", 0.2002, 0, 0.2994], ["Cr", "4i", 0.4002, 0, 0.1004], ["O", "2b", 0, 0.5, 0], ["O", "4f", 0.25, 0.25, 0.5], ["O", "4i", 0.1012, 0, 0.4033], ["O", "4i", 0.3018, 0, 0.2073], ["O", "8j", 0.0506, 0.2541, 0.6946], ["O", "8j", 0.1544, 0.2535, 0.0993]], "relaxed_in": "r²SCAN+U (U = 1 eV on Cr)", "starting_structure": "a calculated one from the Materials Project"}, "ground_state": {"method": "r²SCAN+U", "program": "dft", "energy_above_hull_meV_per_atom": 27}, "notes_on_the_results": {"notes": ["By their coarse meshes of k-points, the list's energies can be several meV off.", "The crystal's relaxation began in space group Cm with 25 atoms in the primitive cell, and ended within 0.03 Å of the higher symmetry of space group C2/m.", "Spins are opposed in all of the Cr2–Cr3 pairs at 3.85 Å and in all of the Cr3–Cr3 pairs at 3.85 Å. The pairs that O bridges at over 140° are Cr–O–Cr at 3.87 Å (176 to 180°), all opposed.", "This is the lowest state found from 31 collinear starts. The list's distances and energies, per Cr, are from rougher runs with fewer k-points, on the structure relaxed from parallel spins. With the two compared states relaxed and with the full k-points, this state lies 67 meV per Cr below parallel spins. The list leaves out further states, from −45 up.", "The electrons with a U may settle in several states, and this is the lowest that a search found in this cell.", "The ground state's Fermi level lies less than 0.1 eV below a gap of about 2.6 eV, with 2 holes between them for every 50 atoms. A functional without exact exchange, or a high symmetry, can spread out a carrier that the real crystal traps.", "The crystal comes out as a metal with its U, which suits insulators: a U favours moments, and an order of charges or orbitals that would open a gap can be missed."]}}